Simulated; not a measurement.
{"formula": "SiO2", "space_group": "C222", "property": "band gap", "method": {"name": "HSE06, without phonons or spin–orbit coupling, but for the values that name the coupling", "program": "dft"}, "notes": ["Coordinates of k are in the reciprocal axes of the conventional cell."], "caution": "The crystal's structure or ground state is in some doubt; see the notes after the results.", "values": {"band_gap_eV": 7.65, "gap_type": "indirect, but nearly direct", "valence_top_at": "zone-boundary point k = (0, 1, 0)", "conduction_bottom_at": "Γ", "least_direct_gap_eV": 7.67, "least_direct_gap_at": "Γ", "band_gap_with_spin_orbit_eV": 7.65}, "measured": ["Measured on SiO2 (quartz, P3121): band gap 9.0 eV (approximate).", "Measured on SiO2 (amorphous, fused silica): band gap 8.7 eV.", "Measured on SiO2 (α-quartz, P3121): band gap 8.9 eV.", "Measured on SiO2 (P42/mnm): optical gap 8.75 eV (single crystal, 290 K, optical absorption threshold)."], "structure": {"cell": {"a": 16.459, "b": 20.191, "c": 5.041}, "sites": [["Si", "8l", 0.0927, 0.1204, 0.5584], ["Si", "8l", 0.0922, 0.2782, 0.5646], ["Si", "8l", 0.1857, 0.0756, 0.0547], ["Si", "8l", 0.1883, 0.3113, 0.066], ["O", "4e", 0.2106, 0, 0], ["O", "4h", 0, 0.0998, 0.5], ["O", "4h", 0, 0.2988, 0.5], ["O", "4k", 0.25, 0.25, 0.0344], ["O", "8l", 0.1037, 0.1994, 0.5276], ["O", "8l", 0.1135, 0.3008, 0.8631], ["O", "8l", 0.1136, 0.0984, 0.8575], ["O", "8l", 0.1535, 0.0836, 0.3556], ["O", "8l", 0.1536, 0.3152, 0.3643], ["O", "8l", 0.2348, 0.3796, 0.0033]], "relaxed_in": "r²SCAN", "starting_structure": "a calculated one from the Materials Project"}, "ground_state": {"method": "r²SCAN", "program": "dft", "energy_above_hull_meV_per_atom": 13, "band_gap_eV": 6.55, "magnetic_order": "none"}, "notes_on_the_results": {"notes": ["Spin–orbit coupling doesn't change the gap in r²SCAN on this structure, and so is taken not to change HSE06's.", "The remaining notes are on the crystal's structure and ground state.", "The crystal lies 13 meV per atom above another structure of this formula, a measured one (COD 9005017) in space group P3_221."], "on_the_method": {"known_error": "In our tests on 19 crystals other than halides to which it gave over 6 eV, HSE06 missed the measured gap, mostly an edge of absorption, by 0.65 eV on average, and was usually too narrow."}}, "run_times": {"this_property": ["HSE06 single point with band energies (48 atoms, 8 k-points, bands at 2 k-points): 38 s on 32 vCPUs (AMD EPYC).", "r²SCAN+SOC single point with band energies (48 atoms, 12 k-points, with a search for the band edges over many further k-points): 4.2 min on 16 vCPUs (AMD EPYC).", "Together these used 87 vCPU-minutes.", "Of these, the runs added for a study of the band edges with spin–orbit coupling (methods run: r²SCAN+SOC) used 66 vCPU-minutes.", "A calculation may also rest on runs that weren't added for it."]}}